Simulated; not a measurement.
{"formula": "BaAu2Al2", "space_group": "I4/mmm", "property": "Mössbauer parameters", "of": {"nucleus": "197Au"}, "method": {"name": "r²SCAN", "program": "dft", "known_error": "Those of linear gold(I) were 11 to 38% too small, and those of square-planar gold(III) up to 1.9 mm/s off, most of all where the measured one is near zero."}, "notes": ["Spin–orbit coupling is left out, which can move the gradients at and beside Au. In our tests it moved some heavy elements' by next to nothing, and Bi's in Bi₂Se₃ by over half.", "The line was fitted to shifts from −1.47 to +2.45 mm/s, so one outside that range may be further off."], "caution": "The crystal's structure or ground state is in some doubt; see the notes after the results.", "structure": {"cell": {"a": 4.455, "c": 11.82}, "sites": [["Ba", "2a", 0, 0, 0], ["Au", "4e", 0, 0, 0.3618], ["Al", "4d", 0, 0.5, 0.25]], "relaxed_in": "r²SCAN", "starting_structure": "a calculated one from the Open Quantum Materials Database"}, "values": {"sites": {"Au": {"isomer_shift_mm_per_s": null, "quadrupole_splitting_mm_per_s": 1.21, "Vzz_1e21_V_per_m2": 11.4, "asymmetry": 0, "Vzz_axis": "along c"}}}, "ground_state": {"method": "r²SCAN", "program": "dft", "energy_above_hull_meV_per_atom": 24, "magnetic_order": "none"}, "notes_on_the_results": {"notes": ["The parameters are for atoms at rest. Velocities are for the γ ray of 77.3 keV. The splitting has the sign of eQVzz, for the ground level's tabulated quadrupole moment Q of +547 mb (Stone, IAEA, INDC(NDS)-0833, 2021).", "At Au the isomer shift comes out as +5.77 mm/s.", "By Löwdin's projections in the DFT code, Au's d orbitals hold 9.60 electrons, and dxy + dx²−y² − (dxz + dyz)/2 − dz² is −0.06, with z along the axis of Vzz. These counts move charge from anions to cations, so they compare only between sites with like neighbours, and to about 0.03 electron. A positive imbalance makes Vzz more positive, but uneven p orbitals, which aren't counted, often outweigh it.", "The isomer shift is against a source in Pt, from the density at the nucleus by a straight line that is fitted to the measured shifts of 12 sites. It misses those by nearly a fifth of their range, so the shift isn't given as a value.", "The remaining notes are on the crystal's structure and ground state.", "The crystal lies 24 meV per atom above another structure of this formula, one built by analogy with a form of BaPt₂Ga₂, in space group C2/c."]}, "run_times": {"this_property": ["r²SCAN single point with electric field gradients (5 atoms, 3,888 k-points): 60 s on 4 vCPUs (Intel Xeon).", "r²SCAN single point with electric field gradients on a coarser k-mesh as a check (5 atoms, 1,600 k-points): 17 s on 4 vCPUs (Intel Xeon).", "r²SCAN single point (5 atoms, 864 k-points): 20 s on 4 vCPUs (Intel Xeon).", "Together these used 6.5 vCPU-minutes."]}}